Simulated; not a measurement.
{"formula": "Ba3CeScS6", "space_group": "R-3c", "property": "magnetic ground state among collinear orders", "method": {"name": "r²SCAN+rVV10", "program": "dft", "known_error": "On compounds of Ce, Yb and the actinides in our tests, it told rightly whether a magnet has a net moment or is an antiferromagnet in 29 of 41, and gave moments to 30 of 43 that have no magnetic order. Its competing phases and elements may have used any of our builds. Put on one zero, their energies agreed within 0.13 meV per atom in nine of ten, but about one magnetic run in fifty ended in another state."}, "notes": ["The moments are spins alone, and a site's is that within a sphere whose radius is about 0.4 of its atom's shortest bond.", "r²SCAN leaves the 4f electron of trivalent Ce at the Fermi level, which can make an insulator a metal. A partly filled 4f shell has several states in r²SCAN, and a calculation can end in one that is up to 0.1 eV per atom above the lowest.", "Beside the open 4f shell of trivalent Ce, Eu or Yb, the gap in r²SCAN+rVV10 usually opens at the 4f levels, and was 4 to 8 times too narrow in our tests on five oxides.", "The moment on Ce is the spin alone, without the orbital moment, which opposes the spin and is usually larger."], "caution": "Some of these results are doubtful; see the notes after them.", "structure": {"cell": {"a": 12.092, "c": 14.082}, "sites": [["Ba", "18e", 0.3754, 0, 0.25], ["Ce", "6a", 0, 0, 0.25], ["Sc", "6b", 0, 0, 0], ["S", "36f", 0.0242, 0.1821, 0.3885]], "relaxed_in": "r²SCAN+rVV10", "starting_structure": "a guess, made by putting other elements into another crystal's structure, and relaxing or resizing it with learned potentials"}, "values": {"magnetic_order": "antiferromagnetic", "kind_of_order_is_decided_in_this_method": true, "net_moment_μB_per_formula_unit": 0.0, "site_moments_μB": {"Ce": [0.97, -0.97]}, "list_of_orders": [{"order": "the ground state's order (spins opposed in half of the Ce–Ce pairs at 7.04 Å and half at 7.37 Å)", "energy_meV_per_magnetic_atom": -127}, {"order": "parallel spins", "energy_meV_per_magnetic_atom": 0}, {"order": "spins opposed in none of the Ce–Ce pairs at 7.04 Å and 2/3 at 7.37 Å", "energy_meV_per_magnetic_atom": 0.0}, {"order": "spins opposed in all of the Ce–Ce pairs at 7.04 Å and 1/3 at 7.37 Å", "energy_meV_per_magnetic_atom": 0.8}]}, "ground_state": {"method": "r²SCAN+rVV10", "program": "dft", "energy_above_hull_meV_per_atom": 0}, "notes_on_the_results": {"notes": ["By their coarse meshes of k-points, the list's energies can be several meV off.", "Spins are opposed in half of the Ce–Ce pairs at 7.04 Å and in half at 7.37 Å. The spins form (101) layers 4.2 Å apart, two up and two down. With its spins parallel, the net moment is 1.00 μB per formula unit, which counts the spin outside the spheres too.", "This is the lowest state found from six collinear starts. The list's distances and energies, per Ce, are from rougher runs with fewer k-points, on the structure relaxed from parallel spins. With the two compared states relaxed and with the full k-points, this state lies 4.9 meV per Ce below parallel spins. The list leaves out further states, from +61 up.", "The list's differences are far larger than the final runs', so its states probably have other fillings of the orbitals, and those differences aren't couplings of the spins."]}}